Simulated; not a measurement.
{"film": "amorphous La₂Si₂O₇", "guest": "Pt", "method": "Plane-wave PAW DFT in our DFT code, at Γ, in fixed periodic cells with one added atom of the guest. Many starts were proposed by a learned potential, and r²SCAN found every structure here, with a cutoff of 330 eV, coarse grids and a held total spin. Energies are single points at those structures, with a free spin and the program's search for lower electronic states, in r²SCAN, r²SCAN+rVV10 and PBEsol at 570 eV, and in HSE06 and DD-PBE0 at 510 eV. (The cutoffs are smooth, and the program's warnings quote their upper ends, 10% higher.) Another method may prefer another site, spin or path than r²SCAN's. DD-PBE0 is PBE0 with 1/ε∞ of exact exchange, here 0.31. A full shell with a wide gap was tested for a magnetic state only in r²SCAN. There is no spin–orbit coupling, and no thermal or zero-point term. A cell's highest filled and lowest empty Kohn–Sham levels are given where they lie at the guest, shifted for its images, which can put them outside the gap.", "cells": "The film is modelled by 6 periodic cells, with no surface, which were chosen from 8 for a low energy, a wide gap and few dangling bonds. First the learned potential PET-MAD-S 1.6 quenched them from the melt at a median rate of about 70 K/ps, with springs to keep hot anions from pairing. r²SCAN, in an earlier build of our DFT code, then aged each by keeping whichever of over 100 local disturbances lowered it, and r²SCAN+rVV10 relaxed it to zero stress. This record uses 2 of them.", "check_against_measurements": "We found no measured energy of solution or charge level to check these against. Ten ions' bonds in silica, two silicate glasses and As₂Se₃ were a mean of 3.7% from those in X-ray absorption, and mostly too long, which missed our mark of 3%. The measured ions have compensating charges nearby, which these lack, and six are in a glass of another composition.", "known_errors": "Cells scatter by a median 0.14 eV, and in 10 trials another seed's first search moved the stablest energy by a mean of 0.15 eV (each about 6% of a typical one), and at worst by 0.65 eV. In cells four times as large, 9 energies at charge +1 moved by a mean of 0.02 eV (about 1%), 16 at +2 by 0.10 eV (2%), and 10 at higher charges by 0.25 eV (5%), and at worst by 0.53 eV. About a tenth of charged sites have a potential that is centred away from the guest, and can be further off. VASP's r²SCAN, at the same structures, differed from 21 energies of solution by a mean of 0.04 eV (1.5%). A search twice as hard found a site over 0.1 eV lower for 16 of 81 charges, and ended that much higher for 3. Real films have rarer and deeper sites, and other defects, than a few small cells do, and their density may differ.", "film_alone": {"atoms_in_a_cell": {"La": 20, "O": 70, "Si": 20}, "density_g_per_cm3": 4.71, "r²SCAN_permittivity_at_Γ_as_a_median_of_three_cells": {"static": 13.55, "optical": 3.24}, "gap_at_Γ_eV": {"r²SCAN": 4.78, "r²SCAN+rVV10": 4.72, "PBEsol": 4.19, "HSE06": 6.01, "DD-PBE0": 7.32}}, "definitions": "An energy of solution is that of moving one atom from its own crystal (fcc Pt, relaxed in each semilocal method on a dense mesh), or from the vacuum, to the lowest site found in a cell. Any electrons go to or from the middle of that method's gap. A real contact sets another Fermi level, and each eV higher adds the charge × 1 eV, so a negative energy needn't mean that the metal dissolves. A charge is the whole cell's, and needn't be the guest's oxidation state. Its images are corrected by Kumagai and Oba's scheme. Charges from −1 to +4 were tried. A learned potential relaxed over 100 starts in a cell, in its voids and its bonds, and at each charge r²SCAN relaxed the lowest few and some others. In cell 1 r²SCAN also started from low sites found there for W, Mg and Ru. In cell 2 r²SCAN also started from low sites found there for Mn and Ga. The guest replaces no atom, so a slow reaction with the film could end lower. A charge has values only if r²SCAN leaves no loose electron, hole or spin in the film in at least half of the cells, though the film's own bonds may take up or give a pair of electrons. A level under 0 or over the gap lies in a band. Two of the film's atoms count as bonded up to 0.33 Å over their covalent radii's sum, unless both are Si, Ge, B or P and they share two or more N, O or C neighbours. A bond is listed as broken or made only if their distance also changes by over 0.5 Å, and a metal's contacts with metals, Si or Ge aren't listed.", "stablest_charge_at_mid-gap": {"r²SCAN": "0", "r²SCAN+rVV10": "0", "PBEsol": "0", "HSE06": "+2", "DD-PBE0": "+2"}, "its_mean_energy_of_solution_eV": {"from_its_crystal": {"r²SCAN": 1.58, "r²SCAN+rVV10": 1.51, "PBEsol": 1.65}, "from_the_free_atom": {"r²SCAN": -4.09, "r²SCAN+rVV10": -4.6, "PBEsol": -4.76, "HSE06": -3.39, "DD-PBE0": -3.53}}, "references'_moments_μB": {"the_free_atom": 2.0}, "mean_charge_levels_over_the_valence_edge_eV": {"r²SCAN": {"+4/+3": 0.22, "+3/+2": 1.0, "+2/0": 2.31}, "r²SCAN+rVV10": {"+4/+3": 0.22, "+3/+2": 1.0, "+2/0": 2.32, "0/−1": 4.28}, "PBEsol": {"+4/+3": 0.13, "+3/+2": 0.77, "+2/0": 1.97, "0/−1": 4.13}, "HSE06": {"+4/+3": 0.84, "+3/+2": 1.67, "+2/0": 3.05, "0/−1": 5.23}, "DD-PBE0": {"+4/+3": 1.51, "+3/+2": 2.39, "+2/0": 3.81, "0/−1": 6.01}}, "methods_agree_on": {"the_stablest_charge": false, "the_sign_from_its_crystal": true, "the_sign_from_the_free_atom": true}, "by_charge": {"0": {"mean_from_its_crystal_eV": {"r²SCAN": 1.58, "r²SCAN+rVV10": 1.51, "PBEsol": 1.65}, "mean_from_the_free_atom_eV": {"r²SCAN": -4.09, "r²SCAN+rVV10": -4.6, "PBEsol": -4.76, "HSE06": -3.3, "DD-PBE0": -3.22}, "r²SCAN_lowest_sites": {"cell 1": {"film's_bonds_changed": {"broken": {"La–O": 2}, "made": {"La–O": 2}}, "neighbours_Å": "O 1.98, O 2.01, La 2.80", "guest's_Bader_charge_e": -0.09, "cell's_moment_μB": 0, "highest_filled_level": {"over_the_film's_valence_edge_eV": 1.52, "share_on_the_guest": 0.63}, "atoms_within_3.6_Å_of_the_guest_xyz": "O -0.78 0.73 1.67; O 0.62 -1.11 -1.56; La 1.17 2.29 -1.10; O -2.97 0.21 -1.12; O 2.87 -1.34 0.43; La -2.55 1.90 0.67; La -1.87 -1.39 2.28; La 1.34 -3.02 -0.10; O -0.31 -2.94 1.50; La 1.04 1.92 2.53; O -0.44 3.34 0.68; Si 0.99 -1.17 -3.10"}, "cell 2": {"from_its_crystal_eV": 1.48, "film's_bonds_changed": {"broken": {"La–O": 1}}, "neighbours_Å": "O 2.00, O 2.07, La 3.40", "guest's_Bader_charge_e": -0.16, "cell's_moment_μB": 0, "highest_filled_level": {"over_the_film's_valence_edge_eV": 1.51, "share_on_the_guest": 0.64}, "atoms_within_3.6_Å_of_the_guest_xyz": "O -0.05 1.35 -1.47; O 0.00 -1.09 1.76; Si 1.17 -0.47 2.65; La -2.29 1.86 -0.51; O -2.16 1.18 1.80; O 0.80 -2.98 -0.42; O 0.98 1.19 2.74; La 1.59 2.78 -0.46; La -1.20 -2.91 0.77; La -0.33 -0.11 -3.24; O 3.10 0.65 -1.09; La 2.91 -1.70 -0.43; O -0.64 3.35 0.41; O 2.63 -0.95 2.21"}}}, "+1": {"mean_from_its_crystal_eV": {"r²SCAN": 2.11, "r²SCAN+rVV10": 2.0, "PBEsol": 2.41}, "mean_from_the_free_atom_eV": {"r²SCAN": -3.56, "r²SCAN+rVV10": -4.11, "PBEsol": -4.01, "HSE06": -2.83, "DD-PBE0": -2.88}, "r²SCAN_lowest_sites": {"cell 1": {"charge_correction_in_that_eV": 0.04, "film's_bonds_changed": {"broken": {"La–O": 43, "Si–O": 2}, "made": {"La–O": 42, "Si–O": 2}}, "guest's_Bader_charge_e": 0.39, "cell's_moment_μB": 1.0, "guest's_Hirshfeld_moment_μB": 0.71, "highest_filled_level": {"over_the_film's_valence_edge_eV": 1.76, "share_on_the_guest": 0.57}, "lowest_empty_level": {"over_the_film's_valence_edge_eV": 3.55, "share_on_the_guest": 0.64}, "atoms_within_3.6_Å_of_the_guest_xyz": "O 0.18 0.76 -1.85; O 0.03 -1.02 1.87; O 2.02 -0.82 -0.16; O -2.36 0.35 1.73; Si 3.24 0.22 0.19; O -1.10 -2.80 -1.36; O 2.87 1.83 0.07; Si 0.07 -0.41 3.41; La -0.58 -0.96 -3.26; La -1.20 2.54 2.07; O 0.22 1.19 3.32; O -3.36 0.78 -0.78; Si -3.53 0.07 0.66"}, "cell 2": {"from_its_crystal_eV": 2.21, "charge_correction_in_that_eV": 0.08, "film's_bonds_changed": {"broken": {"La–O": 1}}, "neighbours_Å": "O 1.92, O 2.11, O 2.31", "guest's_Bader_charge_e": 0.29, "cell's_moment_μB": 1.0, "guest's_Hirshfeld_moment_μB": 0.64, "highest_filled_level": {"over_the_film's_valence_edge_eV": 0.72, "share_on_the_guest": 0.5}, "lowest_empty_level": {"over_the_film's_valence_edge_eV": 2.19, "share_on_the_guest": 0.6}}}}, "+2": {"mean_from_its_crystal_eV": {"r²SCAN": 1.74, "r²SCAN+rVV10": 1.6, "PBEsol": 1.9}, "mean_from_the_free_atom_eV": {"r²SCAN": -3.93, "r²SCAN+rVV10": -4.51, "PBEsol": -4.51, "HSE06": -3.39, "DD-PBE0": -3.53}, "r²SCAN_lowest_sites": {"cell 1": {"charge_correction_in_that_eV": 0.32, "film's_bonds_changed": {"broken": {"La–O": 42, "Si–O": 2}, "made": {"La–O": 39, "Si–O": 2}}, "neighbours_Å": "O 2.00, O 2.03, O 2.06, O 2.08", "guest's_Bader_charge_e": 0.86, "cell's_moment_μB": 0, "highest_filled_level": {"over_the_film's_valence_edge_eV": 1.21, "share_on_the_guest": 0.49}, "lowest_empty_level": {"over_the_film's_valence_edge_eV": 4.05, "share_on_the_guest": 0.43}}, "cell 2": {"from_its_crystal_eV": 2.18, "charge_correction_in_that_eV": 0.15, "film's_bonds_changed": {"broken": {"La–O": 8, "Si–O": 1}, "made": {"La–O": 6, "Si–O": 1}}, "guest's_Bader_charge_e": 0.87, "cell's_moment_μB": 0, "highest_filled_level": {"over_the_film's_valence_edge_eV": 0.6, "share_on_the_guest": 0.51}, "lowest_empty_level": {"over_the_film's_valence_edge_eV": 3.72, "share_on_the_guest": 0.49}}}}, "+3": {"mean_from_its_crystal_eV": {"r²SCAN": 3.12, "r²SCAN+rVV10": 2.96, "PBEsol": 3.23}, "mean_from_the_free_atom_eV": {"r²SCAN": -2.54, "r²SCAN+rVV10": -3.15, "PBEsol": -3.18, "HSE06": -2.06, "DD-PBE0": -2.26}, "r²SCAN_lowest_sites": {"cell 1": {"charge_correction_in_that_eV": 0.81, "film's_bonds_changed": {"broken": {"La–O": 42, "Si–O": 2}, "made": {"La–O": 42, "Si–O": 2}}, "neighbours_Å": "O 1.88, O 2.00, O 2.02, O 2.05", "guest's_Bader_charge_e": 1.15, "cell's_moment_μB": 1.0, "guest's_Hirshfeld_moment_μB": 0.44, "highest_filled_level": {"over_the_film's_valence_edge_eV": 0.39, "share_on_the_guest": 0.5}, "lowest_empty_level": {"over_the_film's_valence_edge_eV": 1.22, "share_on_the_guest": 0.42}, "atoms_within_3.6_Å_of_the_guest_xyz": "O 0.11 0.78 -1.70; O -1.78 0.73 0.57; O 1.84 -0.79 -0.21; O -0.04 -1.08 1.74; O -0.81 -2.54 -1.47; Si 3.18 0.19 0.02; Si -3.21 -0.04 0.35; O 2.78 1.79 0.02; Si -0.04 -0.50 3.31; La -1.13 2.72 1.96; O -0.53 1.01 3.39; O -3.15 -1.66 0.44"}, "cell 2": {"from_its_crystal_eV": 3.75, "charge_correction_in_that_eV": 0.53, "film's_bonds_changed": {"broken": {"La–O": 8, "Si–O": 1}, "made": {"La–O": 6, "Si–O": 1}}, "neighbours_Å": "O 1.98, O 1.99, O 2.02, O 2.13, O 2.23", "guest's_Bader_charge_e": 1.26, "cell's_moment_μB": 1.0, "guest's_Hirshfeld_moment_μB": 0.6, "highest_filled_level": {"over_the_film's_valence_edge_eV": 0.05, "share_on_the_guest": 0.44}, "lowest_empty_level": {"over_the_film's_valence_edge_eV": 1.19, "share_on_the_guest": 0.57}}}}, "+4": {"mean_from_its_crystal_eV": {"r²SCAN": 5.29, "r²SCAN+rVV10": 5.1, "PBEsol": 5.2}, "mean_from_the_free_atom_eV": {"r²SCAN": -0.38, "r²SCAN+rVV10": -1.01, "PBEsol": -1.21, "HSE06": 0.1, "DD-PBE0": -0.11}, "r²SCAN_lowest_sites": {"cell 1": {"charge_correction_in_that_eV": 1.55, "film's_bonds_changed": {"broken": {"La–O": 43, "Si–O": 2}, "made": {"La–O": 41, "Si–O": 2}}, "neighbours_Å": "O 1.79, O 1.95, O 1.99, O 2.00", "guest's_Bader_charge_e": 1.45, "cell's_moment_μB": 2.0, "guest's_Hirshfeld_moment_μB": 0.88, "lowest_empty_level": {"over_the_film's_valence_edge_eV": 0.03, "share_on_the_guest": 0.44}, "atoms_within_3.6_Å_of_the_guest_xyz": "O 0.08 0.86 -1.57; O -0.01 -1.02 1.66; O -1.75 0.75 0.56; O 1.83 -0.77 -0.26; O -0.73 -2.46 -1.54; Si -3.17 -0.06 0.33; Si 3.19 0.21 -0.03; O 2.74 1.80 0.01; Si -0.02 -0.48 3.28; O -3.03 -1.66 0.43; O -0.50 1.04 3.34; La -1.13 2.79 1.95"}, "cell 2": {"from_its_crystal_eV": 5.86, "charge_correction_in_that_eV": 1.32, "film's_bonds_changed": {"broken": {"La–O": 7, "Si–O": 1}, "made": {"La–O": 7, "Si–O": 1}}, "guest's_Bader_charge_e": 1.6, "cell's_moment_μB": 0, "highest_filled_level": {"over_the_film's_valence_edge_eV": -0.66, "share_on_the_guest": 0.3}, "lowest_empty_level": {"over_the_film's_valence_edge_eV": 1.71, "share_on_the_guest": 0.48}}}}}, "run_times": ["the guest's starting places, by geometry alone, 2 runs: 10 to 11 s each on 4 vCPUs (AMD EPYC 9755).", "relaxations with a learned potential, and not DFT, 24 runs (111 atoms): 5 to 34 s each on one shared H100.", "relaxations at each charge, in r²SCAN at the searches' cutoff, in our DFT code, 2 runs (111 atoms): 219 to 264 s each on one H100.", "relaxations at each charge, in r²SCAN at the searches' cutoff, in our DFT code, 12 runs (111 atoms): 745 to 2,215 s each on 4 vCPUs (AMD EPYC 9755).", "relaxations of the film with the guest taken out, in r²SCAN at the searches' cutoff, in our DFT code, 9 runs (110 atoms): 321 to 1,169 s each on 4 vCPUs (AMD EPYC 9755).", "single points in r²SCAN, with the search for lower states, in our DFT code, 9 runs (110 atoms): 74 to 350 s each on 8 vCPUs (AMD EPYC 9755).", "single points in r²SCAN, then r²SCAN+rVV10, then PBEsol, with the search for lower states, in our DFT code, 14 runs (110 to 111 atoms): 94 to 732 s each on 8 vCPUs (AMD EPYC, AMD EPYC 9755, Intel Xeon).", "single points in HSE06, then DD-PBE0, with the search for lower states, in our DFT code, 2 runs (110 atoms): 14 to 22 s each on one H200.", "single points in HSE06, then DD-PBE0, with the search for lower states, in our DFT code, 12 runs (111 atoms): 29 to 66 s each on one H100.", "the free atom in r²SCAN, in our DFT code (1 atoms): 597 s on 8 vCPUs (Intel Xeon).", "the free atom in r²SCAN+rVV10, in our DFT code (1 atoms): 1,055 s on 8 vCPUs (Intel Xeon).", "the free atom in PBEsol, in our DFT code (1 atoms): 42 s on 8 vCPUs (AMD EPYC).", "the free atom in HSE06, in our DFT code (1 atoms): 280 s on 8 vCPUs (Intel Xeon).", "the free atom in DD-PBE0, in our DFT code (1 atoms): 139 s on 8 vCPUs (AMD EPYC 9755).", "the guest's own crystal, relaxed in r²SCAN, in our DFT code (1 atoms): 18 s on 8 vCPUs (Intel Xeon).", "the guest's own crystal, relaxed in r²SCAN+rVV10, in our DFT code (1 atoms): 19 s on 8 vCPUs (Intel Xeon).", "the guest's own crystal, relaxed in PBEsol, in our DFT code (1 atoms): 13 s on 8 vCPUs (Intel Xeon)."]}